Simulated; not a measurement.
{"title": "A matched pair for the selective deposition of HfO₂: HfCpCl₃, with no inhibitor, on oxidised W and on SiO₂", "precursor": "HfCpCl₃ [trichloro(cyclopentadienyl)hafnium]", "series": ["Selective deposition: HfCpCl₃ [trichloro(cyclopentadienyl)hafnium], with no inhibitor, on two surfaces. The first is each member in turn, and the second is amorphous SiO₂ with 4.1 OH per nm²", "Selective deposition: each precursor, with no inhibitor, on two surfaces. The first is amorphous WO₃ with 4.1 OH per nm² (a model of tungsten's native oxide), and the second is amorphous SiO₂ with 4.1 OH per nm²"], "method": "Plane-wave PAW DFT, on periodic slabs. Learned potentials quenched any glass and proposed the poses and paths, and r²SCAN+rVV10 refined the lowest, so it gives the structures, bond lengths and charges. The other functionals' energies are single points on those structures, with hybrids only where the slab has a gap. A lower pose or path may exist, and only a few sorts of first reaction were searched.", "known_errors": "Such calculations failed our test of whether they predict a measured selectivity. A kinetic rule, which we fixed beforehand, turned their energies into a call of growth on one surface, on the other, or with no selectivity. It was right for 22 of 50 published cases (44%), where always saying “no selectivity” is right for 25. Of the 25 selective cases it got 6 and had 3 backwards, and it called 9 of the other 25 selective. Where all the functionals agreed it was right for 19 of 38. On 24 further cases it got 11, as does that same guess. This tests the slabs, the energies and that rule together, and says nothing of any one energy's accuracy. The simpler comparisons of rates that are given here weren't tested themselves, and neither they nor the methods' agreement should be read as a forecast of whether or where a film grows. Each surface is one small, ideal patch, which is taken to stay as it is. A rate is that of the most reactive site that was found, however scarce, so a face with few such sites can seem as reactive as one with many. Steps, grain boundaries, dirt, later reactions, the precursor's decomposition in the gas and the growth of nuclei are left out, so a ratio of first steps' rates isn't a film's selectivity. This method's transition states missed our check against measurements: r²SCAN+rVV10 put 18 of 19, mostly of small molecules on silicon and metals, lower against the gas than experiments do, and was off by 0.38 eV on average (76% of their mean size, or 3.7 decades in a rate at 250 °C), and rev-vdW-DF2 by 0.30 eV (59%). A second check judged r²SCAN+rVV10's mean errors by pass marks that we fixed beforehand. Its measurements are mostly of small molecules, and its desorptions mostly of weakly bound ones, near 200 K. The 55 free-energy barriers to desorption from metals were 22% off, mostly too high, which passes, but is no better than guessing one value for all (rev-vdW-DF2 was 30% off, mostly too low, and misses). Without Au and Ag r²SCAN+rVV10's error is 32%, which would miss. The 31 on bare oxides and graphite were 18% off, which passes (rev-vdW-DF2 was 29% off, and misses). The 20 prefactors of desorption were 1.5 decades off, mostly too high, which only just passes, but is no better than guessing one value for all. The 16 free-energy barriers to a first reaction on metals were 26% off, mostly too low, which misses (rev-vdW-DF2 was 26% off, mostly too low, and misses). The 14 free-energy barriers to a layer's decomposition on metals were 51% off, mostly too high, which misses, and is no better than guessing one value for all (rev-vdW-DF2 was 50% off, and misses). The worst was four times too high, in a perfect layer that left its fragments no free site, and 3 more layers gave no value. The 10 chances that a precursor reacts at a collision were 4.2 decades off, too high in 8, which misses, and is no better than guessing one value for all (rev-vdW-DF2 was 4.0 decades off, too high in 8, and misses). About half of those references are our estimates from the dose that saturates a face, whereas the calculation is for its best site. The 12 chances that H₂ or CH₄ reacts at a collision with a metal were 1.6 decades off, too high in 12, which passes (rev-vdW-DF2 was 1.0 decades off, too high in 10, and passes). The 43 full layers' densities were 27% off, which misses. On metals the outcome was right for 42 of 43 molecules that react on heating, and 18 of 27 that leave whole, which misses. Another 5 of its slowest cases hadn't ended. No rate was checked for a precursor of Mo, Ru or Hf, on a native oxide, or for any precursor on a layer. The SiO₂ slab isn't in its lowest form. The values here count from the slab as it was prepared, unless they say otherwise.", "definitions": "Energies are electronic ones, in eV, with no zero-point term. A binding energy, a top and a reaction energy count from the surface and the molecule apart, and are negative where they lie lower. A reaction's top is its highest saddle, or what stands in for one, and its products may lie higher still. Its barrier is that top above the whole molecule's bound state, as it's given. No barrier was searched between that state and the gas or a path's start, so the desorption barrier is taken as the binding's size. A reaction's values are those of the site where its path was followed, and its product may lie lower at another. A table of the fastest reaction's rates takes each method's own fastest at each temperature. A star marks what is bound to the surface, and ·H a molecule or ligand that has taken up a hydrogen.", "rates": {"about": "Rates are by transition-state theory, from each named method's energies on r²SCAN+rVV10's structures, with a value for each temperature. The spread is the range of the methods' logarithms. rev-vdW-DF2 and optB88-vdW are close kin, so their agreement shows little. Gases are ideal, with their translation, rigid rotation, symmetry number and spin. Calculated vibrations are r²SCAN+rVV10's harmonic ones, of the whole molecule and of the surface's light atoms that it engages. A small imaginary one counts as real, and any under 50 cm⁻¹ is raised to that. Estimated vibrations come from a rule of ours, which turns a gas's rigid motions into soft vibrations and is fitted to calculated ones, so their prefactors are only typical ones. On 919 calculated states, most of them outside that fit, it misses the free energy's thermal part by 12% on average (about 13-fold in a rate at 280 °C), and by far more with bulky ligands, so it's shifted to match a like calculated state where there is one. Every site is taken to cover 0.2 nm², to match the calculated one, to ignore its neighbours and to trap each molecule that strikes it while it's empty. Desorption follows from that by detailed balance. “At once” marks a constant over kT/h, about 10¹³ s⁻¹, where this theory fails and no spread is given. A reaction's rate is how fast an unreacted site is converted for good, if that were its only reaction. A product can fall back until its by-product leaves, or until a further step uses it up, which is assumed to take a second. Only the time that a site spends unreacted is counted, so a rate can exceed that step's. The rate includes the wait for a molecule, so it can't exceed the collisions, and methods that all reach that limit may still differ on the barrier. Tunnelling, other conformers and a weakly bound molecule's free gliding are left out, so the spread isn't the whole error. These are single steps on an ideal face, and not rates of growth.", "celsius": [150, 250, 350], "pressures_Pa": {"precursor": 10}}, "surfaces": {"oxidised W": {"is": "amorphous WO₃ with 4.1 OH per nm² (a model of tungsten's native oxide)", "note": "This is one patch of 1.5 nm² of one glass, whose sites differ from each other and from other patches'. All of its W is W(VI), where a real native oxide has lower oxides and the metal beneath it, which can take or give electrons.", "slab's_band_edges_from_the_vacuum_eV": {"r²SCAN+rVV10": {"highest_filled": -8.19, "lowest_empty": -5.36}, "HSE06-D3(BJ)": {"highest_filled": -8.97, "lowest_empty": -5.14}}}, "SiO₂": {"is": "amorphous SiO₂ with 4.1 OH per nm²", "note": "This is one patch of 1.5 nm² of one glass, whose sites differ from each other and from other patches'. It has strained small rings, and hollows about 5 Å deep.", "slab's_band_edges_from_the_vacuum_eV": {"r²SCAN+rVV10": {"highest_filled": -8.15, "lowest_empty": -1.93}, "HSE06-D3(BJ)": {"highest_filled": -9.09, "lowest_empty": -1.75}}}}, "precursor_on_the_clean_surfaces": {"oxidised W": {"cell": "1.46 nm², 105 atoms before the gas, 1×1 k-points and 540 eV", "doubts": ["Some of these results are doubtful; see the notes after them."], "whole_molecule": {"held_by": "1 bond between its Hf and the face's O and 3 hydrogen bonds between its Cl and the face's H", "shortest_distances_Å": {"its Hf to the face's O": 2.19, "its Cl to the face's H": 2.11}, "its_most_stretched_bond": "Hf–Cl, by 5%", "bader_charge_of_the_bound_molecule_e": 0.05, "binding_energy_eV": {"r²SCAN+rVV10": -1.22, "rev-vdW-DF2": -1.0, "optB88-vdW": -1.28, "HSE06-D3(BJ)": -1.34}, "vibrations": "calculated", "desorption": {"log10_prefactor_per_second_at_250_C": 18.2, "log10_rate_constant_per_second": {"rev-vdW-DF2": [7.5, 9.6, 11.0], "optB88-vdW": [4.1, 6.8, 8.6], "HSE06-D3(BJ)": [3.5, 6.3, 8.2], "ωB97M-V": [3.9, 6.6, 8.5]}}}, "fastest_reaction_by_r²SCAN+rVV10_at_250_C": {"equation": "O–H* + HfCpCl₃ → O–Hf(C₅H₅)Cl₂* + HCl", "doubts": ["Some of these results are doubtful; see the notes after them."], "sort": "exchange of its Cl with the face's O–H", "lengths_at_its_top_Å": {"O–H, parting": 1.48, "H–Cl, forming": 1.39, "Hf–O, forming": 2.29}, "barrier_eV": {"rev-vdW-DF2": 0.58, "optB88-vdW": 0.65, "HSE06-D3(BJ)": 0.71, "ωB97M-V": 0.76}, "top_eV": {"rev-vdW-DF2": -0.42, "optB88-vdW": -0.63, "HSE06-D3(BJ)": -0.63, "ωB97M-V": -0.54}, "reaction_energy_with_the_by_product_in_the_gas_eV": {"r²SCAN+rVV10": -0.66, "rev-vdW-DF2": -0.55, "optB88-vdW": -0.73, "HSE06-D3(BJ)": -0.81, "ωB97M-V": -0.71, "spread": "0.26 eV (39%)"}, "desorption_barrier_of_the_by_product_eV": {"r²SCAN+rVV10": 0.14, "rev-vdW-DF2": 0.06, "optB88-vdW": 0.1, "HSE06-D3(BJ)": 0.04, "ωB97M-V": 0.08, "spread": "0.10 eV (71%)"}, "vibrations": "calculated", "log10_prefactor_per_second_at_250_C": 11.5, "notes_on_the_results": {"doubts": ["Another proposed path, which might be lower, came to nothing in DFT."]}}, "log10_rate_of_the_fastest_reaction_per_site_per_second": {"rev-vdW-DF2": [2.5, 1.4, 0.8], "optB88-vdW": [3.4, 2.5], "HSE06-D3(BJ)": [3.9, 3.4, 2.5], "ωB97M-V": [3.4, 2.7, 1.8]}, "other_reactions": [{"equation": "O–H* + HfCpCl₃ → O–HfCl₃* + CpH", "r²SCAN+rVV10": {"top_eV": -0.32, "reaction_energy_with_the_by_product_in_the_gas_eV": -0.62}}, {"equation": "HfCpCl₃ → Hf(C₅H₅)Cl₂* + Cl*", "r²SCAN+rVV10": {"top_eV": 0.01, "reaction_energy_eV": -0.07}, "notes_on_the_results": {"doubts": ["At 250 °C its product mostly falls back."]}}], "notes_on_the_results": {"doubts": ["D3's coefficients for W switch near these structures, by a step of about 0.13 eV for each such atom, so HSE06-D3(BJ)'s values are less sure."]}}, "SiO₂": {"cell": "1.45 nm², 101 atoms before the gas, 1×1 k-points and 540 eV", "whole_molecule": {"held_by": "2 bonds between its Hf and the face's O and 3 hydrogen bonds between its Cl and the face's H", "shortest_distances_Å": {"its Hf to the face's O": 2.35, "its Cl to the face's H": 2.23}, "its_most_stretched_bond": "Hf–Cl, by 6%", "bader_charge_of_the_bound_molecule_e": -0.01, "binding_energy_eV": {"r²SCAN+rVV10": -1.14, "rev-vdW-DF2": -0.85, "optB88-vdW": -1.12, "HSE06-D3(BJ)": -1.18, "ωB97M-V": -1.29, "spread": "0.44 eV (39%)"}, "vibrations": "calculated", "desorption": {"log10_prefactor_per_second_at_250_C": 19.0, "log10_rate_constant_per_second": {"r²SCAN+rVV10": [6.9, 9.2, 10.8], "rev-vdW-DF2": [10.3, 12.0, "at once"], "optB88-vdW": [7.1, 9.4, 10.9], "HSE06-D3(BJ)": [6.4, 8.8, 10.5], "ωB97M-V": [5.1, 7.8, 9.6], "spread": [5.2, 4.2, null]}}}, "fastest_reaction_by_r²SCAN+rVV10_at_250_C": {"equation": "O–H* + HfCpCl₃ → O–Hf(C₅H₅)Cl₂* + HCl", "doubts": ["Some of these results are doubtful; see the notes after them."], "sort": "exchange of its Cl with the face's O–H", "lengths_at_its_top_Å": {"O–H, parting": 1.41, "H–Cl, forming": 1.41, "Hf–O, forming": 2.04}, "barrier_eV": {"r²SCAN+rVV10": 0.72, "rev-vdW-DF2": 0.53, "optB88-vdW": 0.58, "HSE06-D3(BJ)": 0.67, "ωB97M-V": 0.94, "spread": "0.41 eV (57%)"}, "top_eV": {"r²SCAN+rVV10": -0.41, "rev-vdW-DF2": -0.32, "optB88-vdW": -0.54, "HSE06-D3(BJ)": -0.5, "ωB97M-V": -0.35, "spread": "0.22 eV (54%)"}, "reaction_energy_with_the_by_product_in_the_gas_eV": {"r²SCAN+rVV10": -0.43, "rev-vdW-DF2": -0.41, "optB88-vdW": -0.58, "HSE06-D3(BJ)": -0.58, "ωB97M-V": -0.48, "spread": "0.17 eV (40%)"}, "desorption_barrier_of_the_by_product_eV": {"r²SCAN+rVV10": 0.35, "rev-vdW-DF2": 0.31, "optB88-vdW": 0.39, "HSE06-D3(BJ)": 0.37, "ωB97M-V": 0.34, "spread": "0.08 eV (23%)"}, "vibrations": "calculated", "log10_prefactor_per_second_at_250_C": 12.6, "notes_on_the_results": {"doubts": ["Another proposed path, which might be lower, came to nothing in DFT.", "A path with a saddle 0.38 eV lower was passed over, for its poorer product or its other stages."]}}, "log10_rate_of_the_fastest_reaction_per_site_per_second": {"r²SCAN+rVV10": [2.9, 1.9, 1.2], "rev-vdW-DF2": [1.9, 1.0, 0.5], "optB88-vdW": [4.0, 3.1], "HSE06-D3(BJ)": [3.8, 2.7, 1.9], "ωB97M-V": [2.1, 0.7]}, "other_reactions": [{"equation": "O–H* + HfCpCl₃ → O–HfCl₃* + CpH", "r²SCAN+rVV10": {"top_eV": -0.02, "reaction_energy_with_the_by_product_in_the_gas_eV": -0.46}, "notes_on_the_results": {"doubts": ["A neighbouring proton served, and at the path's end its group hasn't got the reacting group's own in return."]}}]}}, "comparison": {"about": "These are calculated steps on ideal slabs, and no forecast of whether or where a film grows, even where the methods agree. A rule that we built on such steps called 22 of 50 published cases of selective deposition rightly (44%), where always saying “no selectivity” gets 25. What follows comes from the same states as the rates above. The precursor's uptake is how often an empty site gains it for at least a second. Where the bound molecule stays that long, every collision is assumed to count, less any that a calculated saddle before that state turns back. Otherwise it's the collisions times the chance of its likeliest reaction that leaves its central atom there. It has a range where a product can fall back or carry that atom off, or where the whole molecule, if it ignored its neighbours, would fill most sites but leaves within a second, as the further step that uses that state up takes a second or no time. Where r²SCAN+rVV10 has a by-product leave within that second, its calculated exit is the further step, and gives no range.", "log10_of_the_precursor's_uptake_on_oxidised W_over_that_on_SiO₂": {"rev-vdW-DF2": [0.6, 0.4, 0.3], "optB88-vdW": [0.1, 0.3, 0.2], "HSE06-D3(BJ)": [0.3, 0.6, 0.5], "ωB97M-V": [1.6, 1.4]}, "at_250_C": "By r²SCAN+rVV10, on oxidised W the precursor is taken up by reacting (O–H* + HfCpCl₃ → O–Hf(C₅H₅)Cl₂* + HCl), at about 10^3 s⁻¹. On SiO₂ the precursor is taken up by reacting (O–H* + HfCpCl₃ → O–Hf(C₅H₅)Cl₂* + HCl), at about 10^2 s⁻¹. On SiO₂ that reaction may have an easier way than the one that is given, so the rate may be too low. Its calculated uptake is at least tenfold faster on oxidised W by r²SCAN+rVV10 and ωB97M-V, but within tenfold on the two by rev-vdW-DF2, optB88-vdW and HSE06-D3(BJ). It's over 1 s⁻¹ on both by all 5 methods."}, "run_times": {"about": "Measured hours of all the calculations that this pair draws on, most of which other records share. A card is a GPU.", "programs": ["dft", "dft", "PET-MAD-S 1.6.0", "dft-python", "simple-dftd3 1.7"], "r²SCAN+rVV10": {"core_hours": 364.62, "card_hours": 0.05}, "rev-vdW-DF2": {"core_hours": 12.25}, "optB88-vdW": {"core_hours": 11.96}, "HSE06-D3(BJ)": {"core_hours": 63.7, "card_hours": 0.01}, "ωB97M-V": {"core_hours": 237.68, "card_hours": 0.03}, "searches, and other runs": {"core_hours": 250.08, "card_hours": 0.19}}}